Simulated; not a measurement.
{"formula": "Y8RuIn2", "space_group": "C2/m", "property": "electric field gradients and quadrupole couplings", "method": {"name": "r²SCAN", "program": "dft", "known_error": "In our tests on 74 crystals, none a known magnet or with a U, 83 quadrupole couplings lay typically 10% from the measured ones, but small ones can be far off, and in four salts with nearly degenerate d orbitals Fe's Mössbauer splittings were mostly 1.6 to 3 times too large."}, "notes": ["The gradients are for atoms at rest. Vzz is the tensor's principal value of largest size. A coupling is the size of eQVzz/h, for the isotope's tabulated quadrupole moment Q (Stone, IAEA, INDC(NDS)-0833, 2021). A site's number counts its element's sites in the structure's order.", "Spin–orbit coupling is left out, which can move the gradients at and beside In. In our tests it moved some heavy elements' by next to nothing, and Bi's in Bi₂Se₃ by over half.", "The gradients are those of the magnetic state, whose order, uneven filling of the orbitals or slight distortion can give a site a gradient or an asymmetry that the structure's symmetry forbids. Where it makes a site's atoms differ, the largest is given. An NQR line leaves out the hyperfine field of that order, which would split it.", "The remaining notes are on the crystal's structure and ground state.", "r²SCAN can give a metal moments that are too large, or that the real one lacks, and can choose the wrong order."], "caution": "Some of these results are doubtful; see the notes after them.", "values": {"sites": {"Y1": {"Vzz_1e21_V_per_m2": 1.59, "asymmetry": 0.29}, "Y2": {"Vzz_1e21_V_per_m2": -6.53, "asymmetry": 0.42}, "Y3": {"Vzz_1e21_V_per_m2": -2.71, "asymmetry": 0.24}, "Y4": {"Vzz_1e21_V_per_m2": 3.98, "asymmetry": 0.34}, "Ru": {"Vzz_1e21_V_per_m2": -11.6, "asymmetry": 0.47, "isotope": "101Ru", "quadrupole_coupling_size_MHz": 129, "highest_NQR_line_MHz": 37.1}, "In": {"Vzz_1e21_V_per_m2": -4.94, "asymmetry": 0.63, "Vzz_axis": "along b", "isotope": "115In", "quadrupole_coupling_size_MHz": 92.2, "highest_NQR_line_MHz": 14.9}}}, "structure": {"cell": {"a": 17.942, "b": 5.386, "c": 6.954, "beta": 112.86}, "sites": [["Y", "4i", 0.0927, 0, 0.4168], ["Y", "4i", 0.1446, 0, 0.9372], ["Y", "4i", 0.2995, 0, 0.7242], ["Y", "4i", 0.4879, 0, 0.2205], ["Ru", "2a", 0, 0, 0], ["In", "4i", 0.3234, 0, 0.3002]], "relaxed_in": "r²SCAN", "starting_structure": "a calculated one from the Alexandria database"}, "ground_state": {"method": "r²SCAN", "program": "dft", "energy_above_hull_meV_per_atom": 61, "magnetic_order": "antiferromagnetic"}, "notes_on_the_results": {"notes": ["By Löwdin's projections, In's p orbital along the axis of Vzz holds 0.97 electrons, and the two across it 0.92 each on average. These counts move charge from anions to cations, so they compare only between sites with like neighbours, and to about 0.03 electron. In our tests an imbalance of under 0.2 electron followed the gradient poorly.", "At Y1, Y2, Y3, Y4 and Ru, a coarser mesh of k-points may change the gradient by up to a quarter, or by 0.04 × 10²¹ V/m² where it is small."]}, "run_times": {"this_property": ["r²SCAN single point with electric field gradients, 2 runs (22 atoms, spin-polarised): 1.7 min (144 k-points) and 5.3 min (288 k-points) on 16 vCPUs (AMD EPYC).", "r²SCAN single point (22 atoms, 168 k-points, spin-polarised): 4.7 min on 16 vCPUs (AMD EPYC).", "Together these used 3.1 vCPU-hours."]}}